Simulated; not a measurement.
{"formula": "LiRhO2", "space_group": "R-3m", "property": "lattice thermal conductivity", "of": {"temperature_K": 300}, "method": {"name": "the phonons' Boltzmann equation with three-phonon, four-phonon and isotope scattering, and wave-like tunnelling between branches, on forces from r²SCAN", "program": "The DFT code, phono3py 4.13 and FourPhonon 1.3, with our own scripts for the force constants", "known_error": "In our test of r²SCAN near 300 K on 7 crystals with such strongly damped phonons, it was typically a factor of 1.4 from the measured value, and mostly too low."}, "notes": ["The conductivity is a mean over directions, for the perfect lattice as it is at 0 K, whether or not that survives to this temperature.", "The force constants were fitted to the forces in 108 randomly displaced supercells, with Born charges found by perturbation theory with r²SCAN.", "The strongest bonds set the cubic forces' share, which says little of a loosely held atom.", "The carriers' medians are weighted by the heat that each mode carries, and that of the free path needn't be the product of the other two. These medians follow whichever modes still carry the heat, so more scattering can raise them.", "The carriers' speed along a direction is only its part that way, and the figures that name no direction are of the mean.", "Branches are counted from the lowest at each wavevector.", "The phonons' mesh has 3,249 wavevectors, and a listed mode's share of the heat is that of all its equivalent wavevectors together. The modes nearest Γ also stand for the longer waves that the mesh misses, so their shares, and those of the lowest frequencies, depend on the mesh. The four-phonon rates are sampled at random, so the lifetime and share of a mode that is scattered mostly that way can be far off.", "Tunnelling between branches is in the conductivity, and is left out of the shares of the heat and of the medians.", "Wavevectors q are in the reciprocal axes of the conventional cell.", "The remaining notes are on the crystal's structure and ground state.", "In our tests on compounds of Rh, Ir, Pd, Pt or Au with oxygen or a halogen, the gap in r²SCAN was typically 30 to 50% narrower than HSE06's, which may itself be too wide."], "caution": "Some of these results are doubtful; see the notes after them.", "structure": {"cell": {"a": 3.04, "c": 14.09}, "sites": [["Li", "3a", 0, 0, 0], ["Rh", "3b", 0, 0, 0.5], ["O", "6c", 0, 0, 0.2434]], "relaxed_in": "r²SCAN", "starting_structure": "a calculated one from the Materials Project"}, "values": {"conductivity_W_per_m_K": 6.3, "conductivity_by_axis_W_per_m_K": {"a": 8.1, "b": 8.1, "c": 2.8}, "isotopically_pure_conductivity_W_per_m_K": 6.4, "conductivity_in_100_nm_grains_W_per_m_K": 5.4, "conductivity_by_axis_within_one_100_nm_grain_W_per_m_K": {"a": 7.1, "b": 7.1, "c": 2.1}, "frequency_below_which_heat_is_carried_in_100_nm_grains_cm-1": {"50%": 139, "90%": 427}, "percent_of_heat_by_the_lowest_three_branches_in_100_nm_grains": 71, "lattice_thermal_diffusivity_mm2_per_s": 1.9, "isochoric_heat_capacity_MJ_per_m3_K": 3.41, "heat_carriers": {"median_free_path_nm": 7.8, "median_speed_km_per_s": 3.7, "median_lifetime_ps": 1.8, "percent_of_heat_capacity_that_carries_half_the_heat": 2.9}, "heat_carriers_along_the_best_direction": {"median_speed_km_per_s": 3.1, "median_lifetime_ps": 1.6, "percent_of_heat_capacity_that_carries_half_the_heat": 2.2}, "heat_carriers_along_the_worst_direction": {"median_speed_km_per_s": 2.3, "median_lifetime_ps": 6.4, "percent_of_heat_capacity_that_carries_half_the_heat": 0.26}, "frequency_below_which_heat_is_carried_cm-1": {"50%": 123, "90%": 399}, "percent_of_heat_by_frequency_cm-1": {"0 to 50": 18, "50 to 100": 23, "100 to 150": 19, "150 to 200": 12, "200 to 250": 13, "250 to 300": 4, "300 to 350": 1, "350 to 400": 1, "400 to 450": 4, "450 to 500": 4, "over 500": 3}, "percent_of_heat_by_branch": {"1": 18, "2": 32, "3": 24, "4": 12, "5": 2, "6": 1, "7 to 12": 10}, "modes_that_carry_the_most_heat": [{"branch": 2, "at": "q = (1/19, 0, 1/3)", "equivalent_wavevectors": 6, "frequency_cm-1": 35, "speed_km_per_s": 3.5, "lifetime_ps": 44, "percent_of_heat": 3.1}, {"branch": 3, "at": "q = (1/19, 0, 0)", "equivalent_wavevectors": 6, "frequency_cm-1": 43, "speed_km_per_s": 6.5, "lifetime_ps": 11, "percent_of_heat": 2.7}, {"branch": 2, "at": "q = (0, 1/19, 1/3)", "equivalent_wavevectors": 6, "frequency_cm-1": 35, "speed_km_per_s": 3.5, "lifetime_ps": 30, "percent_of_heat": 2.0}, {"branch": 2, "at": "q = (1/19, 1/19, 2/3)", "equivalent_wavevectors": 12, "frequency_cm-1": 66, "speed_km_per_s": 3.4, "lifetime_ps": 21, "percent_of_heat": 1.9}, {"branch": 2, "at": "q = (1/19, 0, 0)", "equivalent_wavevectors": 6, "frequency_cm-1": 23, "speed_km_per_s": 3.7, "lifetime_ps": 23, "percent_of_heat": 1.7}, {"branch": 1, "at": "q = (1/19, 0, 1/3)", "equivalent_wavevectors": 6, "frequency_cm-1": 34, "speed_km_per_s": 3.5, "lifetime_ps": 24, "percent_of_heat": 1.6}, {"branch": 3, "at": "q = (0, 1/19, 1/3)", "equivalent_wavevectors": 6, "frequency_cm-1": 56, "speed_km_per_s": 5.6, "lifetime_ps": 6.7, "percent_of_heat": 1.2}, {"branch": 2, "at": "q = (2/19, 0, 1/3)", "equivalent_wavevectors": 6, "frequency_cm-1": 57, "speed_km_per_s": 3.8, "lifetime_ps": 19, "percent_of_heat": 1.2}], "heat_capacity_weighted_anharmonic_linewidth_percent_of_frequency": 6.2, "that_linewidth_without_four_phonon_scattering_percent": 2.9, "cubic_forces_at_classical_thermal_displacements_percent_of_harmonic": 17, "four_phonon_percent_of_heat_carrying_phonons_scattering": 33, "tunnelling_percent_of_conductivity": 5}, "ground_state": {"method": "r²SCAN", "program": "dft", "energy_above_hull_meV_per_atom": 0, "magnetic_order": "none"}, "notes_on_the_results": {"notes": ["The conductivity would be 84% higher without four-phonon scattering, and 2% lower in the relaxation-time approximation. The rise without four-phonon scattering is more than those collisions' share suggests, partly since it rests on modes with little other scattering, which are sampled coarsely.", "Our own correction for the longest sound waves, which phono3py's mesh samples poorly, gives 6% of the conductivity.", "The grains' walls are taken to scatter every phonon. The conductivity in grains includes 0.33 W/(m K) of tunnelling, which was calculated again with the walls' scattering added to the modes' widths. The values by axis within one grain include tunnelling.", "Tunnelling isn't calculated again for the mean values without four-phonon scattering and with one isotope of each element, but is held at 0.33 W/(m K).", "By the fitted force constants, the lowest optical mode at Γ is 152 cm⁻¹, moving the atoms mostly perpendicular to c, with 95% of its kinetic energy on Li; and the lowest mode of the waves that double the cell, at q = (0, 0, 3/2), is 60 cm⁻¹, moving the atoms mostly perpendicular to c, with 77% of its kinetic energy on Rh and 23% on O. A mode can be low because its atoms are heavy, so these shares needn't show which atom is held most loosely.", "At 300 K its phonons are strongly damped. Heat then also shifts their frequencies, which is left out, and can change the value by a third or more.", "A separate calculation of its harmonic spectrum, by frozen waves, found no imaginary mode at its own wavevectors."]}, "run_times": {"this_property": ["Drawing of randomly displaced supercells: 1 s on 4 vCPUs (Intel Xeon).", "r²SCAN single point, 108 runs: from 7 s (16 atoms, 3×3×3 k-mesh) to 23 s (32 atoms, 24 k-points) on 4 vCPUs (AMD EPYC), summing to 24 min.", "r²SCAN single point, 4 runs (32 atoms): from 7 s to 12 s (both of those: 48 k-points) on 16 vCPUs (AMD EPYC), summing to 42 s.", "r²SCAN DFPT permittivity and Born charges with their ground state (4 atoms, 392 k-points, further k-points of its own for the field's response): 9 s on 4 vCPUs (AMD EPYC).", "phono3py and FourPhonon, phonon Boltzmann transport with three-phonon scattering and randomly sampled four-phonon processes, after a fit of force constants to given forces (4 atoms, 3,249 three-phonon q-points): 3.3 min on 16 vCPUs (AMD EPYC).", "Together these used 2.7 vCPU-hours."]}}